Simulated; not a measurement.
{"formula": "Bi2Ti4O11", "space_group": "C2/c", "property": "point defect", "of": {"defect": "Al on Ti's site", "site": ["Ti", "8f", 0.1464, 0.26, 0.0171]}, "method": {"name": "r²SCAN supercell at one k-point, searched from several starting structures in PBEsol, relaxed in VASP, given its energies by single points in our DFT code, corrected for its size, and set against HSE06's band edges", "program": "VASP 6.6.1 for the supercells' structures, with our DFT code for their energies, our DFT code for the band edges and the permittivity, and pydefect 0.10.1 for the correction", "known_error": "Twenty-four acceptors' levels were 0.26 eV from measured ones on average, and mostly too deep; formation energies were 0.5 eV off for Schottky and Frenkel pairs, nearly all in halides, and a like calculation of neutral oxygen vacancies was 0.8 eV off. All those tests but the oxygen vacancies' had VASP's energies for the supercells, and not our DFT code's. The cells weren't relaxed again in our DFT code, which would usually change the energies only slightly."}, "notes": ["Its structure at a charge of +1 isn't described here, and may differ by bonds that are broken or made. Only the nearest neighbours are listed, so longer bonds may be left out. In such a compound of Bi and Ti, HSE06's gap may be too wide as well as too narrow, and the levels' depths err with it. The edges' error also passes into the formation energies of charged states, and of those with a shallow or localised carrier."], "caution": "Some of these results are doubtful; see the notes after them.", "structure": {"cell": {"a": 14.673, "b": 3.805, "c": 15, "beta": 93.01}, "sites": [["Bi", "8f", 0.1788, 0.1717, 0.3197], ["Ti", "8f", 0.0522, 0.2508, 0.6403], ["Ti", "8f", 0.1464, 0.26, 0.0171], ["O", "4e", 0, 0.7718, 0.25], ["O", "8f", 0.054, 0.2496, 0.9254], ["O", "8f", 0.0786, 0.2519, 0.1285], ["O", "8f", 0.1376, 0.2469, 0.5345], ["O", "8f", 0.1839, 0.259, 0.7228], ["O", "8f", 0.2308, 0.2335, 0.9171]], "relaxed_in": "r²SCAN", "starting_structure": "a measured one from the Crystallography Open Database"}, "values": {"host_band_gap_eV": 3.6, "stable_charges": null, "transition_levels": [{"charges": "+2/+1", "above_valence_band_eV": null, "below_conduction_band_eV": null}, {"charges": "+1/-1", "above_valence_band_eV": null, "below_conduction_band_eV": null}], "formation_energy_with_fermi_level_at_valence_band_top_eV": {"+2": null, "+1": null, "-1": 2.25}, "formation_energy_with_fermi_level_in_mid_gap_eV": 0.45, "growth_for_these_energies": {"favours_the_defect": "most", "chemical_potentials_from_elements_at_0_K_eV": {"Al": -6.62, "Ti": -7.79}, "in_equilibrium_with": ["O₂ gas at 1000 K and 1 bar", "solid Bi₂Al₄O₉ from the Materials Project"]}, "unpaired_electrons": {"+2": null, "+1": 0, "-1": 0}}, "ground_state": {"method": "r²SCAN", "program": "our DFT code", "energy_above_hull_meV_per_atom": 0, "magnetic_order": "none"}, "notes_on_the_results": {"notes": ["Charges from +3 to −1 were calculated, in a supercell of 102 atoms whose images lie 9.3 Å apart. There, at one mean-value k-point, away from Γ, VASP relaxed 16 defect structures with PBEsol, and then, with r²SCAN, the best at each charge that the defect held. A relaxation stops, often at its first step in the second functional, once it is predicted to gain under 4 meV more in the first or 8 meV in the second, and that gain is counted. One that runs out of steps may have up to 50 meV left. The size correction (after Kumagai and Oba) uses a static permittivity of 28 to 72 by axis. Of two sites it is on the one that is lowest at a charge of −1, by 0.16 eV in PBEsol. Its other charges were started only there, and on another site its levels may differ.", "Aligned by the mean electrostatic potential, HSE06's valence-band top lies 0.57 eV below r²SCAN's, and its conduction-band bottom 0.48 eV above r²SCAN's, whose gap is 2.54 eV with the supercell's settings. These values leave out spin–orbit coupling, which hardly changes the ground state's gap. Unless it is said below, a deep level stays put while those edges move, so its depth changes by that edge's shift.", "The formation energies and levels are from single points in our DFT code with r²SCAN, at the same k-point, on the structures that VASP relaxed: the perfect cell's and the defect's at charges of +2, +1, 0 and −1, and also as the trapped hole distorts it. The elements' energies are our DFT code's too, as the chemical potentials are. The structures, the spins, the orbitals that decide which states count and the relaxation that follows a capture are VASP's. So are r²SCAN's own gap and band edges above.", "At a charge of −1, it has 6 O at 1.87 to 1.93 Å, where Ti had 6 O at 1.88 to 2.01 Å. At a charge of +2, with one unpaired electron and 81% of the atoms' spin on two O, it has 6 O at 1.77 to 2.00 Å, where Ti had 6 O at 1.88 to 2.01 Å, and lies 0.4 Å off the site, and one O atom has moved 1.3 Å off its site, and two O have formed a bond of 1.38 Å.", "The following capture's numbers are only for information, and aren't settled, since one of its two states is never stable. At a charge of 0 the defect can capture an electron from the conduction-band bottom, which frees 3.10 eV. The atoms then move, by 2.8 amu^½ Å in mass-weighted distance, and give 1.05 eV to phonons, so the emission peaks at 2.05 eV. Of that relaxation, 0.25 eV is the correction for the cell's size, mostly for the ions' polarisation beyond it. The motion and its forces are only those within the cell. By the forces that set off that motion, the phonons' mean energy is 63 meV, and so the Huang–Rhys factor is 17. That makes the band 0.61 eV wide at half its height in the cold, and 0.66 eV at 300 K. The two states' parabolas cross 1.0 eV up, which is the classical barrier to capture without light. Any error in HSE06's gap passes into these energies. This capture is at the level (0/−1), 0.50 eV above the valence-band top and 3.10 eV below the conduction-band bottom. That isn't among the levels above, since the state at a charge of 0 misses being stable by 0.19 eV where it comes nearest. In that state the hole traps itself. 64% of its orbital is on one O, with 7% on another O nearby. The first O's 2 bonds to Ti, of 1.87 to 2.10 Å, lengthen by between 0.15 and 0.18 Å, and its bond to Al, of 1.91 Å, shortens by 0.01 Å.", "The closed shell at a charge of +1 came out unstable beside a stable open one, from whose structure it wasn't started. So a lower form or spin of it may have been missed, and its energy and levels aren't settled.", "These numbers aren't settled, and are only for information. With the Fermi level at the valence-band top, the formation energy came out at 1.16 eV at a charge of +1.", "With the Fermi level at the valence-band top, the formation energy is 1.75 eV at a charge of 0. By these runs that charge is never stable.", "O₂ is taken as no richer than at 1000 K and 1 bar, and all else is at 0 K. With the Fermi level less than 1.35 eV below the conduction-band bottom its energy is below zero, so it would form until it had pushed the Fermi level back.", "With two or more holes, this defect may have a lower structure than the search found, since two O atoms can then bond, and not every pair was tried. So the values that this is likeliest to change aren't given, and the others are for the structures that were found.", "The remaining notes are on the crystal's structure and ground state.", "Without spin–orbit coupling, a wide gap in r²SCAN of an oxide of Bi is typically within about 10% of the measured edge of absorption."]}, "run_times": {"this_property": ["Our DFT code, r²SCAN single point (34 atoms, 24 k-points): 19 s on 4 vCPUs (AMD EPYC).", "Our DFT code, HSE06 single point with band energies (34 atoms, 24 k-points, bands at 3 k-points): 5.1 min on 16 vCPUs (AMD EPYC).", "Our DFT code, r²SCAN single point with band energies (34 atoms, 54 k-points, bands at 4 k-points): 12 s on 16 vCPUs (AMD EPYC).", "Our DFT code, r²SCAN DFPT Γ-point phonons, permittivity and Born charges with their ground state (34 atoms, 48 k-points, further k-points of its own for the field's response): 2.9 min on 16 vCPUs (AMD EPYC).", "Our DFT code, r²SCAN DFPT Γ-point phonons with their ground state (34 atoms, 150 k-points): 6.1 min on 16 vCPUs (AMD EPYC).", "pydefect, finite-size charge corrections, 24 runs: 2 to 7 s each on 4 vCPUs, summing to 77 s.", "Our DFT code, r²SCAN single point, 6 runs (102 atoms, 1 k-point): from 37 s to 3.2 min (spin-polarised) on 4 vCPUs (Intel Xeon), summing to 8.3 min.", "Our DFT code, r²SCAN single point with band energies (34 atoms, 54 k-points, bands at 13 k-points): 73 s on 4 vCPUs (Intel Xeon).", "Its runs, timed or not, include those on the perfect crystal, and any on an element, but not those behind its hull of competing phases."]}}